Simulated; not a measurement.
{"formula": "Zr3Ir7Si4", "space_group": "C2/m", "property": "Mössbauer parameters", "of": {"nucleus": "193Ir"}, "method": {"name": "r²SCAN", "program": "dft", "known_error": "These runs use's own PAW data, which differ from the ground state's."}, "notes": ["Spin–orbit coupling is left out, which can move the gradients at and beside Ir. In our tests it moved some heavy elements' by next to nothing, and Bi's in Bi₂Se₃ by over half.", "The line was fitted to shifts from −2.26 to +0.26 mm/s, so one outside that range may be further off."], "values": {"sites": {"Ir1": {"isomer_shift_mm_per_s": 0.34, "quadrupole_splitting_mm_per_s": -2.37, "Vzz_1e21_V_per_m2": -14.2, "asymmetry": 0.7, "Vzz_axis": "towards a neighbouring Si"}, "Ir2": {"isomer_shift_mm_per_s": 0.15, "quadrupole_splitting_mm_per_s": -0.58, "Vzz_1e21_V_per_m2": -3.58, "asymmetry": 0.53, "Vzz_axis": "along b"}, "Ir3": {"isomer_shift_mm_per_s": 0.12, "quadrupole_splitting_mm_per_s": -2.53, "Vzz_1e21_V_per_m2": -15.0, "asymmetry": 0.76, "Vzz_axis": "at 64° to its shortest bond (to Si)"}, "Ir4": {"isomer_shift_mm_per_s": 0.09, "quadrupole_splitting_mm_per_s": -2.28, "Vzz_1e21_V_per_m2": -14.6, "asymmetry": 0.29, "Vzz_axis": "at 62° to its shortest bond (to Si)"}}, "mean_isomer_shift_mm_per_s": 0.15}, "structure": {"cell": {"a": 14.677, "b": 3.922, "c": 8.97, "beta": 123.72}, "sites": [["Zr", "2a", 0, 0, 0], ["Zr", "4i", 0.327, 0, 0.3319], ["Ir", "2c", 0, 0, 0.5], ["Ir", "4i", 0.1642, 0, 0.429], ["Ir", "4i", 0.3055, 0, 0.9584], ["Ir", "4i", 0.4928, 0, 0.7202], ["Si", "4i", 0.1133, 0, 0.835], ["Si", "4i", 0.3328, 0, 0.7267]], "relaxed_in": "r²SCAN", "starting_structure": "a guess, made by putting other elements into another crystal's structure, and relaxing or resizing it with learned potentials"}, "ground_state": {"method": "r²SCAN", "program": "dft", "energy_above_hull_meV_per_atom": 0, "magnetic_order": "none"}, "notes_on_the_results": {"notes": ["The parameters are for atoms at rest. Velocities are for the γ ray of 73 keV. The splitting has the sign of eQVzz, for the ground level's tabulated quadrupole moment Q of +751 mb (Stone, IAEA, INDC(NDS)-0833, 2021). A site's number counts its element's sites in the structure's order.", "By Löwdin's projections in the DFT code, Ir1's d orbitals hold 7.99 electrons, and dxy + dx²−y² − (dxz + dyz)/2 − dz² is −0.02, with z along the axis of Vzz; Ir3's d orbitals hold 8.11 electrons, and dxy + dx²−y² − (dxz + dyz)/2 − dz² is +0.05, with z along the axis of Vzz; Ir4's d orbitals hold 8.01 electrons, and dxy + dx²−y² − (dxz + dyz)/2 − dz² is −0.09, with z along the axis of Vzz. These counts move charge from anions to cations, so they compare only between sites with like neighbours, and to about 0.03 electron. A positive imbalance makes Vzz more positive, but uneven p orbitals, which aren't counted, often outweigh it.", "The isomer shift is against Ir metal, from the density at the nucleus by a straight line that is fitted to the measured shifts of 7 sites. So few sites make the known error itself unsure, and five of them are complex ions, which we calculated in salts of our own choice."]}, "run_times": {"this_property": ["r²SCAN single point with electric field gradients (14 atoms, 960 k-points): 45 s on 16 vCPUs (Intel Xeon).", "r²SCAN single point with electric field gradients on a coarser k-mesh as a check (14 atoms, 432 k-points): 56 s on 4 vCPUs (Intel Xeon).", "r²SCAN single point (14 atoms, 432 k-points): 26 s on 16 vCPUs (AMD EPYC).", "Together these used 23 vCPU-minutes."]}}